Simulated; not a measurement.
{"formula": "GeS", "space_group": "Pnma", "property": "the band gap in the modified Becke–Johnson potential, a semilocal stand-in for a hybrid", "method": {"name": "the mBJ potential, starting from the crystal as relaxed in r²SCAN+rVV10", "program": "VASP 6.6.1", "run_in": "mBJ", "in_general": "Tran and Blaha's potential (2009) is made for gaps. It is self-consistent on the ground state's structure and magnetic order, without spin–orbit coupling. In our tests against measured gaps, it erred by 0.2 eV without bias for 29 common s–p semiconductors, where r²SCAN was 0.55 too low. mBJ averaged 0.7 too low for wide-gap insulators, 0.4 for empty d shells and 1.3 for copper(I). Open d shells can be far off. VASP gives the potential and its levels, and our own scripts find the band edges.", "caveats": ["The authors of mBJ fitted its two parameters to the measured band gaps of 23 solids, and this crystal may have been among them."]}, "values": {"band_gap_in_mBJ_in_eV": 1.48, "excess_of_the_least_direct_gap_over_the_band_gap_in_mBJ_in_eV": 0}, "structure": {"cell": {"a": 10.574, "b": 3.604, "c": 4.424}, "sites": [["Ge", "4c", 0.1244, 0.25, 0.1302], ["S", "4c", 0.3476, 0.25, 0.9902]], "relaxed_in": "r²SCAN+rVV10", "starting_structure": "a measured one from the Crystallography Open Database"}, "notes_on_the_results": {"notes": ["Band gap in mBJ, by VASP, on the structure that r²SCAN+rVV10 gave: 1.48 eV, direct, at Γ.", "The potential's strength c, which follows from the cell's mean of |∇ρ|/ρ, is 1.21. Becke and Johnson's own potential has c = 1.", "Band gap in r²SCAN+rVV10 itself, by our DFT code in the ground state: 1.29 eV, direct, at Γ."]}, "run_times": {"this_calculation": ["VASP, mBJ ground state and band-edge search (8 atoms, 60 k-points): 99 s on 16 vCPUs (AMD EPYC)."]}}